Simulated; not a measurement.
{"formula": "Rb2NaFeO3", "space_group": "Cmme", "property": "Bader charges", "method": {"name": "r²SCAN+U (U = 2.5 eV on Fe), with Bader's analysis of the density", "program": "our DFT code", "known_error": "In our tests on over 100 crystals, our DFT code's and VASP's mean charges of an element differed by 0.01 e in the median, and by about 0.3 e at most, in perchlorates, where our DFT code's match a calculation with all the electrons."}, "notes": ["Sites are numbered by element in the order of the structure's list, and are given only where an element's atoms differ by 0.05 e or more.", "A Bader charge is not an oxidation state: in a salt it's usually smaller, and in an alloy it also counts how the atoms share the space.", "Our own script averages the atoms' charges, and gives any maximum of the density on a bond between two like atoms of a non-metal or metalloid to those atoms.", "The remaining notes are on the crystal's structure and ground state.", "In our tests on oxides, the gap in r²SCAN with a U missed measured ones by 0.5 eV on average, and was about as often too wide as too narrow.", "r²SCAN+U can choose the wrong magnetic order, or give one to a crystal that really has none."], "structure": {"cell": {"a": 6.255, "b": 11.303, "c": 6.879}, "sites": [["Rb", "4a", 0.25, 0, 0], ["Rb", "4g", 0, 0.25, 0.3449], ["Na", "4b", 0.25, 0, 0.5], ["Fe", "4g", 0, 0.25, 0.8364], ["O", "4e", 0.25, 0.25, 0], ["O", "8m", 0, 0.1107, 0.6879]], "relaxed_in": "r²SCAN+U (U = 2.5 eV on Fe)", "starting_structure": "a calculated one from the Open Quantum Materials Database"}, "values": {"mean_charges_e": {"Rb": 0.8, "Na": 0.86, "Fe": 1.7, "O": -1.39}, "charges_of_unlike_sites_e": {"O1": -1.35, "O2": -1.41}, "mean_basin_volumes_Å3": {"Rb": 24.4, "Na": 9.3, "Fe": 9.7, "O": 17.9}}, "ground_state": {"method": "r²SCAN+U", "program": "our DFT code", "energy_above_hull_meV_per_atom": 0, "magnetic_order": "antiferromagnetic"}, "run_times": {"this_property": ["Our DFT code, r²SCAN+U single point with Bader charges (28 atoms, 96 k-points, spin-polarised): 51 s on 16 vCPUs (Intel Xeon)."]}}